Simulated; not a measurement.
{"formula": "Pu", "space_group": "P6_3/mmc", "property": "magnetic ground state among collinear orders", "method": {"name": "r²SCAN", "program": "dft", "known_error": "On compounds of Ce, Yb and the actinides in our tests, it told rightly whether a magnet has a net moment or is an antiferromagnet in 29 of 41, and gave moments to 30 of 43 that have no magnetic order."}, "notes": ["The moments are spins alone, and a site's is that within a sphere whose radius is about 0.4 of its atom's shortest bond.", "A label such as Pu1 counts that element's sites, in the structure's order.", "The values with spin–orbit coupling rest on a further run, with no atom moved and the spins started along c. All the others leave it out.", "A partly filled 5f shell has several states in r²SCAN, and a calculation can end in one that is up to 0.1 eV per atom above the lowest, with another gap and another ranking of the magnetic orders. In our tests, r²SCAN's volumes for metals with moments on plutonium ran from 6% too small to 10% too large.", "The moments on plutonium are the spins alone, without the orbital moment, which opposes the spin and is usually as large or larger. The real moments on plutonium, and their order, may be quite different, and in many such metals they vanish. With five 5f electrons plutonium's real moment is about 1 μB at most, and with six it is zero, so a larger spin here doesn't mean a larger real moment.", "DFT can miss strong correlation in the 5f bands of plutonium, so the real states at the Fermi level may be quite different.", "r²SCAN can give a metal moments that are too large, or that the real one lacks, and can choose the wrong order."], "caution": "Some of these results are doubtful; see the notes after them.", "values": {"magnetic_order": "antiferromagnetic", "kind_of_order_is_decided_in_this_method": true, "net_moment_μB_per_formula_unit": 0.0, "site_moments_μB": {"Pu1": [5.05, -5.05], "Pu2": [5.05, -5.05, 5.01, -5.01]}, "with_spin_orbit": {"sizes_of_spin_moments_μB": {"Pu": 4.74}}, "without_it_on_the_same_k_points": {"sizes_of_spin_moments_μB": {"Pu": 5.03}}, "list_of_orders": [{"order": "spins opposed in 1/3 of the Pu2–Pu2 pairs at 3.29 Å and 1/3 of the Pu1–Pu2 pairs at 3.31 Å", "energy_meV_per_magnetic_atom": -61}, {"order": "the ground state's order (spins opposed in 2/3 of the Pu2–Pu2 pairs at 3.29 Å and 1/3 of the Pu1–Pu2 pairs at 3.31 Å)", "energy_meV_per_magnetic_atom": -61}, {"order": "spins opposed in all of the Pu2–Pu2 pairs at 3.29 Å and none of the Pu1–Pu2 pairs at 3.31 Å", "energy_meV_per_magnetic_atom": -54}, {"order": "parallel spins", "energy_meV_per_magnetic_atom": 0}]}, "structure": {"cell": {"a": 6.605, "c": 5.373}, "sites": [["Pu", "2c", "1/3", "2/3", 0.25], ["Pu", "6h", 0.831, 0.662, 0.25]], "relaxed_in": "r²SCAN", "starting_structure": "a calculated one from the Materials Project"}, "ground_state": {"method": "r²SCAN", "program": "dft", "energy_above_hull_meV_per_atom": 55}, "notes_on_the_results": {"notes": ["By their coarse meshes of k-points, the list's energies can be several meV off.", "The crystal's relaxation moved far from the starting structure.", "The crystal's relaxation began in space group P6_3/m with 8 atoms in the primitive cell, and ended within 0.03 Å of the higher symmetry of space group P6_3/mmc.", "The crystal lies 55 meV per atom above another structure of this formula, one from the Materials Project in space group C2/m.", "Spins are opposed in 2/3 of the Pu2–Pu2 pairs at 3.26 Å and in 1/3 of the Pu1–Pu2 pairs at 3.28 Å.", "This is the lowest state found from 11 collinear starts. The list's distances and energies, per Pu, are from rougher runs with fewer k-points, on one structure from earlier in the search, far from the final one. With the two compared states relaxed and with the full k-points, this state lies 114 meV per Pu below the state that parallel spins led to. The order that is lowest in the list ends 12.5 meV per Pu above this one. Some spins of a parallel start turned over by themselves, so there is no relaxed parallel state to compare with. The list leaves out further states, from −28 up.", "In its magnetic order, a distortion strains the crystal by up to 0.5% and shifts atoms by up to 0.10 Å, which is averaged out in the structure that is given."]}}